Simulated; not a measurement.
{"formula": "CaPtCuGa2", "space_group": "P4/nmm", "property": "relaxed structure and formation energy", "method": {"name": "r²SCAN", "program": "our DFT code", "known_error": "On alloys and other crystals with few anions or none in our tests, it missed measured formation enthalpies by 0.05 eV per atom and volumes by 1.5% on average. Its competing phases and elements may have used any of our builds. Put on one zero, their energies agreed within 0.13 meV per atom in nine of ten, but about one magnetic run in fifty ended in another state."}, "notes": ["A learned potential took the relaxation's first steps, and DFT finished it. No distortion of lower symmetry was looked for, except any that an order of spins or orbitals brings, so the crystal may be unstable against one.", "The values with spin–orbit coupling rest on a further run, with no atom moved. All the others leave it out. In our tests on six compounds, our DFT code and VASP differed by 0.01 eV per atom on average in the coupling's effect on the formation energy.", "The hull is built from a list of measured and predicted phases of these elements, in the same method. Most of those were relaxed by a learned potential and then loosely by DFT, which in a few left the potential's cell as it was.", "In our tests the cohesive energies of 22 transition metals missed by 0.4 eV per atom on average, and a compound carries its elements' errors in proportion.", "The states at the Fermi level are averaged over about 0.1 eV.", "A label such as Ga1 counts that element's sites, in the structure's order.", "The formation energy is relative to fcc Ca, fcc Pt, fcc Cu and α-Ga.", "Our list of phases has no other structure of this formula, so none was compared."], "structure": {"origin_choice": 2, "cell": {"a": 4.29, "c": 9.921}, "sites": [["Ca", "2c", 0.25, 0.25, 0.2436], ["Pt", "2c", 0.25, 0.25, 0.637], ["Cu", "2a", 0.75, 0.25, 0], ["Ga", "2b", 0.75, 0.25, 0.5], ["Ga", "2c", 0.25, 0.25, 0.8859]], "relaxed_in": "r²SCAN", "before_relaxation": {"source": "a calculated one from the Open Quantum Materials Database", "space_group": "P4/nmm", "origin_choice": 2, "cell": {"a": 4.31, "c": 10.105}, "sites": [["Ca", "2c", 0.25, 0.25, 0.2443], ["Pt", "2c", 0.25, 0.25, 0.6369], ["Cu", "2a", 0.75, 0.25, 0], ["Ga", "2b", 0.75, 0.25, 0.5], ["Ga", "2c", 0.25, 0.25, 0.8834]]}}, "values": {"formation_energy_eV_per_atom": -0.664, "energy_above_hull_meV_per_atom": 18, "cohesive_energy_eV_per_atom": 4.13, "band_gap_eV": 0.0, "states_at_fermi_level_per_eV_per_atom": 0.41, "unenhanced_sommerfeld_coefficient_mJ_per_K2_per_mol_of_atoms": 0.97, "density_g_per_cm3": 7.97, "volume_Å3_per_atom": 18.26, "magnetic_order": "none", "formation_energy_with_spin_orbit_eV_per_atom": -0.653, "band_gap_with_spin_orbit_eV": 0.0, "states_at_fermi_level_with_spin_orbit_per_eV_per_atom": 0.4, "dimensions_of_bonding": 3, "is_polar": false, "nearest_neighbours_Å": {"Cu–Ga": 2.43, "Pt–Ga": 2.47, "Ca–Cu": 3.23}, "neighbours": {"Ca": "4 Cu at 3.23 Å, 4 Pt at 3.26 Å and 8 Ga (4 at 3.29 and 4 at 3.33 Å)", "Pt": "5 Ga (1 at 2.47 and 4 at 2.54 Å) and 4 Ca at 3.26 Å", "Cu": "4 Ga at 2.43 Å, 4 Cu at 3.03 Å and 4 Ca at 3.23 Å", "Ga1": "4 Pt at 2.54 Å, 4 Ga at 3.03 Å and 4 Ca at 3.33 Å [distorted cuboctahedron]", "Ga2": "4 Cu at 2.43 Å, 1 Pt at 2.47 Å and 4 Ca at 3.29 Å"}, "lowest_mixture_of_other_formulas": [{"formula": "CaPtGa2", "space_group": "Cmcm", "share_of_atoms": 0.64, "formation_energy_eV_per_atom": -0.853, "structure_is_by_analogy": true}, {"formula": "Cu5Ga", "space_group": "P-62m", "share_of_atoms": 0.24, "formation_energy_eV_per_atom": -0.075, "structure_is_by_analogy": true}, {"formula": "CaPtGa", "space_group": "Pnma", "share_of_atoms": 0.12, "formation_energy_eV_per_atom": -0.989, "structure_is_from": "the Materials Project"}], "energy_above_that_mixture_meV_per_atom": 18}, "notes_on_the_results": {"notes": ["No lower state came from starting with parallel spins."]}, "run_times": {"relaxation_and_ground_state": ["The learned potential PET-MAD, first guess at the structure, which DFT may not use (10 atoms): 10 s on 4 vCPUs (Intel Xeon).", "Our DFT code, r²SCAN single point, 5 runs (10 atoms): from 8 s (64 k-points, spin-polarised) to 20 s (486 k-points) on 4 vCPUs (AMD EPYC), summing to 71 s.", "Our DFT code, r²SCAN relaxation (10 atoms, 196 k-points, 5 steps): 17 s on 4 vCPUs (AMD EPYC).", "Our DFT code, r²SCAN single point with band energies (10 atoms, 256 k-points, bands at 126 k-points): 13 s on 16 vCPUs (AMD EPYC).", "Our DFT code, r²SCAN single point with density of states (10 atoms, 147 k-points, 1,176-point k-mesh for the density of states): 19 s on 4 vCPUs (AMD EPYC).", "Our DFT code, r²SCAN+SOC single point with density of states (10 atoms, 147 k-points, 1,176-point k-mesh for the density of states): 35 s on 16 vCPUs (AMD EPYC).", "Together these used 21 vCPU-minutes."]}}